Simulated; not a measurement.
{"formula": "Sn2GeTe3", "space_group": "P-3m1", "property": "lattice thermal conductivity", "of": {"temperature_K": 600}, "method": {"name": "the phonons' Boltzmann equation by relaxation times, with three-phonon and isotope scattering, and wave-like tunnelling between branches, on forces from r²SCAN+rVV10", "program": "The DFT code and phono3py 4.13, with our own scripts for the force constants", "known_error": "In our tests near 300 K, some in PBEsol, crystals that were too anharmonic for this method or had imaginary modes came out at 0.3 to 4 times the measured value."}, "notes": ["Sn and Ge are ordered here on sites with like surroundings, over which a real sample may mix them at random. The conductivity is the ordered model's. Scattering by disorder is left out, so the disordered alloy's may be several times lower, above all where it mixes unlike masses.", "An element's sites are numbered in the order in which the structure lists them.", "The values leave out spin–orbit coupling.", "The remaining notes are on the crystal's structure and ground state.", "The ground state's two gaps alone don't show whether spin–orbit coupling has inverted the bands."], "caution": "Some of these results are doubtful; see the notes after them.", "structure": {"cell": {"a": 4.376, "c": 10.744}, "sites": [["Sn", "2d", "1/3", "2/3", 0.3258], ["Ge", "1a", 0, 0, 0], ["Te", "1b", 0, 0, 0.5], ["Te", "2d", "1/3", "2/3", 0.8475]], "relaxed_in": "r²SCAN+rVV10", "starting_structure": "a calculated one from the Materials Project"}, "values": {"conductivity_W_per_m_K": null}, "ground_state": {"method": "r²SCAN+rVV10", "program": "dft", "energy_above_hull_meV_per_atom": 21, "magnetic_order": "none"}, "notes_on_the_results": {"notes": ["The conductivity isn't settled, since the fitted force constants give imaginary phonons, among them one of 53i cm⁻¹ at Γ, moving the atoms mostly perpendicular to c, with 41% of its kinetic energy on Te (27% on Te2 and 14% on Te1), 36% on Ge and 23% on Sn. That may be the fit's error or a real instability.", "With the imaginary modes simply left out, phono3py gives 0.64 W/(m K) at 600 K, as a mean over directions, with principal values from 0.57 to 0.67. That is by relaxation times and tunnelling, and without four-phonon scattering. It may be far off, and counts as no value. In our test in DFT, five real crystals with modes of up to 110i cm⁻¹ came out at 0.3 to 1.9 times their measured conductivities.", "Its harmonic spectrum, by frozen waves, isn't settled, since in the runs for the forces the crystal didn't keep the energy or the gap with which it relaxed. So its stability isn't known, and the same may have spoilt the numbers here.", "The remaining notes are on the crystal's structure and ground state.", "Learned potentials relaxed some other structures of this formula and put them higher, and DFT didn't calculate them, so one may still be lower.", "In r²SCAN+rVV10, a gap as narrow as this crystal's is often half the real one, or less."]}, "run_times": {"this_property": ["Drawing of randomly displaced supercells: 1 s on 4 vCPUs (Intel Xeon).", "r²SCAN+rVV10 single point, 128 runs: from 11 s (18 atoms, 54 k-points) to 44 s (30 atoms, 64 k-points) on 16 vCPUs (AMD EPYC), summing to 46 min.", "phono3py, harmonic phonons, after a fit of force constants to given forces (6 atoms, 2,023 q-points): 6 s on 16 vCPUs (Intel Xeon).", "phono3py, phonon Boltzmann transport by relaxation times with three-phonon scattering, after a fit of force constants to given forces (6 atoms, 2,023 q-points): 95 s on 16 vCPUs (Intel Xeon).", "Together these used 13 vCPU-hours."]}}